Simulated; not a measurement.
{"formula": "SrZn2Sb2", "space_group": "P-3m1", "property": "point defect", "of": {"defect": "Sr vacancy"}, "method": {"name": "HSE06 supercell at one k-point, with the atoms held where r²SCAN+rVV10 left them after a search in PBEsol, and corrected for its size", "program": "VASP 6.6.1, with our DFT code for the band gap and the permittivities, and pydefect 0.10.1 for the correction", "known_error": "This sort of defect wasn't checked systematically, but donors' levels deeper than 0.1 eV were 0.3 eV from measured ones on average, and anion vacancies' 0.5 eV; those tests had no host whose gap r²SCAN closes."}, "notes": ["Charges from +2 to −2 were calculated, in a supercell of 50 atoms whose images lie 10.9 Å apart. There, at one mean-value k-point, away from Γ, VASP relaxed nine defect structures with PBEsol, and then, with r²SCAN+rVV10, the best at each charge that the defect held. A relaxation stops, often at its first step in the second functional, once it is predicted to gain under 4 meV more in the first or 8 meV in the second, and that gain is counted. One that runs out of steps may have up to 50 meV left. The size correction (after Kumagai and Oba) uses a static permittivity of 18 to 21 by axis, from our DFT code's perturbation theory with r²SCAN. That functional gives this crystal next to no gap, so the permittivity is a rough one, from a coarse k-mesh that avoids the points of high symmetry.", "At a charge of 0 or above, the vacancy's holes can bond the anions around it in many ways. So further starting structures brought those anions together, or moved one towards the empty site. The most promising new structures, if any, were also relaxed in r²SCAN+rVV10, and count where it finds them clearly lower. A still lower one isn't ruled out.", "A shallow level's depth isn't the hybrid's own, since the model takes its mass and permittivity from the study in r²SCAN."], "caution": "Some of these results are doubtful; see the notes after them.", "values": {"host_band_gap_eV": 0.38, "stable_charges": [0, -1, -2], "transition_levels": [{"charges": "0/-1", "above_valence_band_eV": 0.01, "below_conduction_band_eV": 0.36, "kind": "shallow acceptor"}, {"charges": "-1/-2", "above_valence_band_eV": 0.05, "below_conduction_band_eV": 0.33, "kind": "shallow acceptor"}]}, "structure": {"cell": {"a": 4.486, "c": 7.684}, "sites": [["Sr", "1a", 0, 0, 0], ["Zn", "2d", "1/3", "2/3", 0.3669], ["Sb", "2d", "1/3", "2/3", 0.729]], "relaxed_in": "r²SCAN+rVV10", "starting_structure": "a measured one from the Crystallography Open Database"}, "ground_state": {"method": "r²SCAN+rVV10", "program": "our DFT code", "energy_above_hull_meV_per_atom": 0, "magnetic_order": "none"}, "notes_on_the_results": {"notes": ["VASP then ran HSE06 on two of the defect's structures and on the perfect cell, with the atoms held. Those are the states that were stable in r²SCAN or might become so, and the hybrid hasn't tested any other charge. The valence-band top is the perfect cell's highest level, moved by r²SCAN's step from its k-point to the true top, and the gap of 0.4 eV is HSE06's by our DFT code. Spin–orbit coupling is left out, and may narrow that gap by up to a few tenths of an eV.", "As the Fermi level rises through the gap, the defect's charge goes from 0 to −1, then −2. (0/−1) is shallow: no deeper state of its hole was found, and a hydrogen-like model with a calculated band mass of 0.33 free-electron masses binds it by roughly 0.013 eV. (−1/−2) is shallow: no deeper state of its hole was found, and a hydrogen-like model with a calculated band mass of 0.33 free-electron masses binds it by roughly 0.05 eV. No positive state was found to be stable in the gap.", "Counting from the valence-band top, the study from r²SCAN+rVV10's energies, in the same gap, has (0/−1) shallow, about 0.013 eV from the valence-band top by a hydrogen-like model; (−1/−2) shallow, about 0.05 eV from the valence-band top by a hydrogen-like model.", "At a charge of −2, its 6 nearest Sb (at first 3.32 Å away) move about 0.1 Å inwards, and its 6 nearest Zn (at first 3.83 Å away) move by under 0.05 Å on average.", "In HSE06 some of the charge is in a band at a charge of −1, so that state is left out.", "These further numbers aren't settled. A state at a charge of −1 isn't counted, since some of the charge is in a band. If it is counted, then by HSE06's own states, at −1 and −2, (−1/−2) lies 0.10 eV above the valence-band top. The energy of so spread a hole depends on the cell. At its one k-point, the perfect crystal's highest filled level lies 0.30 eV below the valence-band top, and the hole gains up to 0.10 eV by exchange with itself.", "With so narrow a gap in r²SCAN the bands are far from parabolic, so the band mass is rough, and so is a shallow level's depth.", "In r²SCAN+rVV10 the crystal's bands meet or nearly do, so its step to the valence-band top is rough.", "The remaining notes are on the crystal's structure and ground state.", "Learned potentials relaxed some other structures of this formula and put them higher, and DFT didn't calculate them, so one may still be lower.", "The ground state's bands, in r²SCAN+rVV10, touch or overlap only slightly, and that functional can close a real gap."]}, "run_times": {"this_property": ["Our DFT code, r²SCAN single point, 2 runs (5 atoms): 6 s (75 k-points) and 9 s (847 k-points) on 4 vCPUs (AMD EPYC).", "Our DFT code, r²SCAN single point with band energies, 2 runs (5 atoms, 375 k-points): 7 s (bands at 9 k-points) and 15 s (bands at 203 k-points) on 4 vCPUs (AMD EPYC).", "Our DFT code, r²SCAN single point with band energies (5 atoms, 375 k-points, bands at 679 k-points): 8 s on 16 vCPUs (AMD EPYC).", "Our DFT code, HSE06 single point with band energies, 4 runs (5 atoms, 144 k-points): from 32 s (bands at 1 k-point) to 52 s (bands at 4 k-points) on 16 vCPUs (AMD EPYC), summing to 3.0 min.", "Our DFT code, r²SCAN single point with band energies (5 atoms, 196 k-points, bands at 4 k-points): 6 s on 4 vCPUs (AMD EPYC).", "Our DFT code, r²SCAN DFPT permittivity and Born charges with their ground state (5 atoms, 75 k-points): 2.4 min on 4 vCPUs (AMD EPYC).", "Our DFT code, r²SCAN DFPT Γ-point phonons with their ground state (5 atoms, 75 k-points): 4.7 min on 4 vCPUs (AMD EPYC).", "pydefect, finite-size charge corrections, 7 runs: 2 to 3 s each on 4 vCPUs (AMD EPYC), summing to 15 s.", "Its runs, timed or not, include those on the perfect crystal, and the semilocal search for the defect's structures."]}}